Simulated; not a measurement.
{"formula": "Sc2TiPd3", "space_group": "Cmmm", "property": "relaxed structure and formation energy", "method": {"name": "r²SCAN", "program": "dft", "known_error": "On alloys and other crystals with few anions or none in our tests, it missed measured formation enthalpies by 0.05 eV per atom and volumes by 1.5% on average. Its competing phases and elements may have used any of our builds. Put on one zero, their energies agreed within 0.13 meV per atom in nine of ten, but about one magnetic run in fifty ended in another state."}, "notes": ["A learned potential took the relaxation's first steps, and DFT finished it. No distortion of lower symmetry was looked for, except any that an order of spins or orbitals brings, so the crystal may be unstable against one.", "The hull is built from a list of measured and predicted phases of these elements, in the same method. Most of those were relaxed by a learned potential and then loosely by DFT, which in a few left the potential's cell as it was.", "In our tests the cohesive energies of 22 transition metals missed by 0.4 eV per atom on average, and a compound carries its elements' errors in proportion.", "The states at the Fermi level are averaged over about 0.1 eV.", "A label such as Pd1 counts that element's sites, in the structure's order.", "The formation energy is relative to hcp Sc (ferromagnetic in r²SCAN, unlike the real metal; the moments lower that metal by about 40 meV per Sc atom), ω-Ti (lower in r²SCAN than its usual form) and fcc Pd (ferromagnetic in r²SCAN, unlike the real metal; the moments lower that metal by about 10 meV per Pd atom).", "Our list of phases has no other structure of this formula, so none was compared."], "caution": "Some of these results are doubtful; see the notes after them.", "structure": {"cell": {"a": 4.539, "b": 14.317, "c": 3.198}, "sites": [["Sc", "4i", 0, 0.3301, 0], ["Ti", "2a", 0, 0, 0], ["Pd", "2c", 0.5, 0, 0.5], ["Pd", "4j", 0, 0.1446, 0.5]], "relaxed_in": "r²SCAN", "before_relaxation": {"source": "a calculated one from the Alexandria database", "space_group": "Cmmm", "cell": {"a": 4.642, "b": 14.272, "c": 3.164}, "sites": [["Sc", "4i", 0, 0.3311, 0], ["Ti", "2a", 0, 0, 0], ["Pd", "2c", 0.5, 0, 0.5], ["Pd", "4j", 0, 0.1506, 0.5]]}}, "values": {"formation_energy_eV_per_atom": -0.751, "energy_above_hull_meV_per_atom": 49, "cohesive_energy_eV_per_atom": 4.92, "band_gap_eV": 0.0, "states_at_fermi_level_per_eV_per_atom": 0.69, "unenhanced_sommerfeld_coefficient_mJ_per_K2_per_mol_of_atoms": 1.63, "density_g_per_cm3": 7.3, "volume_Å3_per_atom": 17.32, "magnetic_order": "none", "dimensions_of_bonding": 3, "is_polar": false, "nearest_neighbours_Å": {"Ti–Pd": 2.62, "Sc–Pd": 2.8}, "neighbours": {"Sc": "8 Pd (4 at 2.80, 2 at 2.91 and 2 at 3.10 Å), 4 Sc (2 at 3.20 and 2 at 3.23 Å) and 2 Ti at 3.33 Å", "Ti": "8 Pd (4 at 2.62 and 4 at 2.78 Å), 2 Ti at 3.20 Å and 4 Sc at 3.33 Å", "Pd1": "4 Ti at 2.78 Å, 4 Sc at 2.91 Å and 6 Pd (4 at 3.07 and 2 at 3.20 Å)", "Pd2": "2 Ti at 2.62 Å, 6 Sc (4 at 2.80 and 2 at 3.10 Å) and 4 Pd (2 at 3.07 and 2 at 3.20 Å) [distorted anticuboctahedron]"}, "lowest_mixture_of_other_formulas": [{"formula": "Sc3Pd4", "space_group": "R-3", "share_of_atoms": 0.583, "formation_energy_eV_per_atom": -0.918, "structure_is_by_analogy": true}, {"formula": "Ti2Pd", "space_group": "I4/mmm", "share_of_atoms": 0.25, "formation_energy_eV_per_atom": -0.453, "structure_is_from": "the Materials Project"}, {"formula": "ScPd", "space_group": "Pm-3m", "share_of_atoms": 0.167, "formation_energy_eV_per_atom": -0.908, "structure_is_from": "the Materials Project"}], "energy_above_that_mixture_meV_per_atom": 49}, "notes_on_the_results": {"notes": ["In a separate calculation of its elastic constants at 0 K, a strain lowered the structure's energy, so it came out mechanically unstable. These values are for it undistorted.", "No lower state came from starting with parallel or opposed spins."]}, "run_times": {"relaxation_and_ground_state": ["The learned potential PET-MAD, first guess at the structure, which DFT may not use (6 atoms): 12 s on 4 vCPUs (AMD EPYC).", "r²SCAN single point, 10 runs: from 7 s (6 atoms, 320 k-points, light settings) to 28 s (12 atoms, 160 k-points, spin-polarised, light settings) on 4 vCPUs (AMD EPYC), summing to 2.5 min.", "r²SCAN single point, 2 runs (12 atoms, spin-polarised, light settings): 14 s (192 k-points) and 15 s (168 k-points) on 16 vCPUs (AMD EPYC).", "r²SCAN relaxation (6 atoms, 360 k-points, 9 steps): 33 s on 4 vCPUs (AMD EPYC).", "r²SCAN relaxation (6 atoms, 864 k-points, 5 steps): 11 s on 16 vCPUs (AMD EPYC).", "r²SCAN single point with band energies (6 atoms, 432 k-points, bands at 358 k-points): 7 s on 16 vCPUs (AMD EPYC).", "Together these used 26 vCPU-minutes."]}}